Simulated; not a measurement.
{"material": "amorphous Ta₇₂Ba₂₈ oxide", "nominal_atomic_percent": {"Ba": 9.09, "O": 67.53, "Ta": 23.38}, "how_its_cells_were_made": "The learned potential PET-MAD-S 1.6 cooled 6 melts of about 103 atoms (starting temperature 4200 to 4500 K) at 93 to 99 K/ps, with its pressure corrected to DFT's, to 45% of their starting temperature, and then to 300 K in a few ps. VASP, in r²SCAN+rVV10 without spin, then relaxed each glass's atoms and volume at 0 K. Springs kept the hot anions from pairing. So fast a quench leaves more disorder than a real glass has, and the composition may really crystallise or unmix.", "cell": "Number 5 of 6. One cell's values scatter about the glass's.", "atoms_in_the_cell": {"Ba": 9, "O": 69, "Ta": 24}, "structure": {"method": "A learned potential's quench, last relaxed in r²SCAN+rVV10 by our DFT code.", "cubic_cell_side_angstrom": 11.795, "positions_angstrom": {"Ba": [[1.55, 1.33, 6.46], [8.76, 3.25, 4.28], [10.83, 5.69, 7.84], [9.71, 4.55, 0.42], [5.57, 5.0, 11.01], [1.91, 2.33, 1.39], [5.71, 0.97, 6.04], [4.24, 0.07, 9.75], [9.85, 0.09, 0.91]], "O": [[2.84, 4.39, 6.72], [9.39, 7.76, 4.39], [9.67, 1.55, 9.72], [9.92, 8.78, 0.81], [9.15, 8.21, 7.06], [11.15, 8.83, 8.93], [6.27, 7.7, 6.61], [5.76, 2.18, 10.6], [2.84, 7.06, 10.44], [5.69, 4.53, 8.36], [2.06, 8.72, 4.29], [2.93, 8.74, 6.63], [8.55, 6.93, 1.93], [6.58, 7.18, 9.7], [5.03, 9.98, 4.84], [8.75, 9.27, 10.15], [1.47, 7.03, 7.7], [1.45, 11.12, 4.89], [7.07, 11.71, 4.07], [10.58, 5.04, 5.11], [9.2, 3.23, 7.35], [3.73, 0.31, 0.58], [7.56, 0.94, 8.49], [6.68, 7.9, 3.82], [8.61, 9.94, 2.98], [8.17, 5.86, 7.07], [7.71, 9.57, 5.39], [3.93, 9.27, 11.79], [3.89, 4.16, 1.06], [7.86, 3.72, 9.55], [11.6, 2.15, 11.63], [9.73, 0.79, 3.38], [1.98, 4.63, 2.87], [0.01, 3.67, 9.25], [10.9, 3.84, 2.59], [4.27, 9.19, 8.88], [11.18, 1.36, 7.74], [2.62, 6.96, 1.41], [5.41, 6.34, 1.82], [0.44, 8.07, 11.49], [9.49, 10.98, 8.05], [11.29, 6.66, 2.75], [8.36, 2.35, 0.25], [6.59, 9.97, 8.49], [4.19, 5.19, 4.01], [4.28, 6.77, 8.19], [3.26, 4.13, 9.81], [1.99, 9.71, 1.44], [0.43, 10.55, 7.5], [7.59, 11.73, 10.84], [5.67, 10.17, 2.06], [3.51, 11.41, 6.61], [1.51, 5.99, 4.98], [11.1, 10.65, 10.73], [2.0, 9.48, 9.89], [0.96, 3.43, 4.77], [11.34, 9.49, 3.04], [1.23, 0.59, 9.55], [6.8, 3.3, 6.23], [10.35, 10.55, 5.51], [3.56, 2.45, 4.77], [3.23, 10.88, 3.25], [7.58, 5.78, 4.59], [8.71, 0.86, 5.91], [3.99, 2.02, 7.97], [11.56, 8.18, 6.02], [10.03, 6.63, 10.48], [7.54, 4.43, 2.18], [0.6, 0.23, 2.25]], "Ta": [[10.39, 8.37, 10.81], [3.65, 5.53, 2.19], [7.1, 6.11, 2.77], [7.48, 4.24, 7.64], [8.04, 10.73, 9.31], [7.91, 7.5, 5.63], [10.54, 9.49, 7.05], [11.77, 4.95, 3.76], [2.88, 7.85, 8.72], [1.5, 7.64, 5.77], [6.61, 9.8, 3.74], [2.78, 4.08, 4.82], [7.56, 1.97, 10.45], [10.05, 8.1, 2.66], [3.21, 10.19, 5.29], [8.97, 11.31, 4.4], [3.93, 3.84, 8.2], [1.12, 10.53, 3.08], [0.57, 10.55, 9.39], [2.25, 8.22, 0.08], [9.33, 1.37, 7.62], [5.81, 8.09, 8.39], [11.56, 1.98, 9.8], [3.92, 10.53, 1.44]]}}, "density": {"method": "The volume that VASP's r²SCAN+rVV10 gave after the learned potential's quench.", "known_error": "It was 4% from the measured density (root mean square) in 45 oxide glasses and dense films.", "g_per_cm3": 6.76}, "thermal_conductivity": {"method": "Calculated by the harmonic theory of Allen and Feldman, in r²SCAN+rVV10 without spin, by our plane-wave PAW DFT code. That relaxed the cell's atoms again at its volume, to 0.003 eV/Å, and found its force constants by perturbation theory, at 500 eV and Γ. They were interpolated to 4×4×4 wavevectors, with the long-ranged forces of the Born charges. A mode's diffusivity sums its couplings to the others by the heat flux, and we gave that sum's delta function a Gaussian's standard deviation of 0.94 meV, which is four spacings of the lower half of the modes. The modes have Bose–Einstein statistics, and the structure is frozen at every temperature. Anharmonicity, the long free paths of sound waves, any electrons' heat and a film's interfaces are left out.", "known_error": "It usually reads low, and it failed its check on films. For about 55 bulk oxide glasses at room temperature, it gave a median 0.8 of the measured value, and 0.65 to 1.1 for eight in ten. About a quarter of those were measured as diffusivities, which we multiplied by our own heat capacities. For 19 oxide and nitride films the median was 0.8 too, but that range was 0.5 to 1.6, and it predicted the changes between one laboratory's films no better than assuming none. In–Zn and In–Ga–Zn oxides read 0.45 to 0.75, and no oxide of Hf or Zr could be checked. Other temperatures are nearly unchecked, and the cold values can be much lower still, as Si₃N₄'s was at 100 K.", "at_300_k_w_per_m_k": 0.458, "along_x_y_and_z_at_300_k_w_per_m_k": [0.494, 0.41, 0.469], "by_temperature_w_per_m_k": {"100 K": 0.271, "150 K": 0.34, "200 K": 0.39, "250 K": 0.429, "300 K": 0.458, "400 K": 0.497, "500 K": 0.521, "600 K": 0.536}}, "dielectric_response": {"method": "Perturbation theory in r²SCAN+rVV10 by our DFT code, on a shifted 2×2×2 mesh, with the ions' part from the harmonic modes at Γ. One soft mode can dominate that part in a cell.", "known_error": "These weren't themselves checked against measurements. In 356 oxide cells both constants were a median 2% above those of a method in VASP, whose static constant erred by about 25% against measured oxides. That one was 1.6 to 1.8 times too high for five of nine films with much La or Zr, and only 0.4 to 0.6 of the four highest measured constants, those of Nb₂O₅, SrTa₂O₆, LaLuO₃ and a bismuth borate.", "electronic_dielectric_constant": 3.62, "static_dielectric_constant": 14.7, "mean_born_charges_e": {"Ba": 2.88, "O": -2.22, "Ta": 5.29}}, "run_times": ["r²SCAN+rVV10 relaxation, perturbation theory with a field and Allen–Feldman sums in our DFT code (102 atoms): 696 s on 16 vCPUs (AMD EPYC)."]}